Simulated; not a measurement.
{"series": "Permittivity and gap: perovskite BaTiO₃ with 6 Sr for Ba and 6 M for Ti in 8 formula units, with its cations in a quasi-random order, stress-free", "what_changes": "M", "about": "These values are gathered from the members' own records, and the series may have further members that aren't given here. A pair of members is compared in the methods that have both. The methods disagree on it if two put it in opposite orders, each by more than any stated margin, and it's otherwise too close to tell if one is within that margin. Signs are counted likewise. A percentage is null where the mean size is within the margin. Agreement between methods doesn't show that they're right.", "quantities": [{"quantity": "1000 over the mean static permittivity", "methods_and_checks": ["DFT in VASP at 0 K, in small ordered cells, from structures that the learned potential PET-MAD proposed. Each functional has its own relaxations. A ferroelectric cell's permittivity is that of one frozen domain. So a dopant or strain that makes it more polar can lower it here, and yet raise it at room temperature, by bringing the Curie point nearer. No such permittivity has a check against measurements. Of the checks against measurements that bear on such cells, r²SCAN+rVV10 passed 2 and missed 1, as the members' records say. It missed the check of changes with doping and alloying. A doped cell is one arrangement in one shape of cell, either of which can decide the sign of a change."], "members": [{"member": "Hf", "note": "As the cell repeats, its remaining Ba and Ti atoms form endless rows of sites under 4 Å apart. By formal charges, its ions' shifts give a polarisation in µC/cm² of 8.3 in r²SCAN+rVV10, 10 in PBEsol and 9.6 in the LDA. Its own record lists a doubt."}, {"member": "Zr", "note": "As the cell repeats, its remaining Ba and Ti atoms form endless rows of sites under 4 Å apart. Its own record lists a doubt."}]}, {"quantity": "the permittivity between fields of ±1 MV/cm along the most polarisable axis", "methods_and_checks": ["DFT in VASP at 0 K, in small ordered cells, from structures that the learned potential PET-MAD proposed. Each functional has its own relaxations. For such cells it has no check against measurements. A doped cell is one arrangement in one shape of cell, either of which can decide the sign of a change."], "members": [{"member": "Hf", "note": "As the cell repeats, its remaining Ba and Ti atoms form endless rows of sites under 4 Å apart. Its own record lists a doubt."}, {"member": "Zr", "note": "As the cell repeats, its remaining Ba and Ti atoms form endless rows of sites under 4 Å apart. Its own record lists a doubt."}]}, {"quantity": "the gap, in eV", "methods_and_checks": ["DFT in VASP at 0 K, in small ordered cells, from structures that the learned potential PET-MAD proposed. Each functional has its own relaxations, but for the hybrids and any G₀W₀, which are on the r²SCAN+rVV10 structures. Of the checks against measurements that bear on such cells, HSE06 passed 1 and missed none, as the members' records say. A doped cell is one arrangement in one shape of cell, either of which can decide the sign of a change."], "members": [{"member": "Hf", "note": "As the cell repeats, its remaining Ba and Ti atoms form endless rows of sites under 4 Å apart. Its own record lists a doubt.", "r²SCAN+rVV10": 3.37, "PBEsol": 2.99, "LDA": 2.96, "HSE06": 4.53, "dielectric-dependent hybrid": 4.89}, {"member": "Zr", "note": "As the cell repeats, its remaining Ba and Ti atoms form endless rows of sites under 4 Å apart. Its own record lists a doubt.", "r²SCAN+rVV10": 3.36, "PBEsol": 2.95, "LDA": 2.93, "HSE06": 4.49, "dielectric-dependent hybrid": 4.79}], "agreement": {"margin": 0.02, "all methods": {"on_each_member's_sign": {"agree": 2, "disagree": 0}, "on_each_pair's_order": {"agree": 0, "disagree": 0, "too_close_to_tell": 1}}, "PBEsol against r²SCAN+rVV10": {"on_each_member's_sign": {"agree": 2, "disagree": 0}, "on_each_pair's_order": {"agree": 0, "disagree": 0, "too_close_to_tell": 1}, "mean_difference": -0.395, "mean_absolute_difference_in_changes_between_members_as_percent_of_their_mean_size": null}, "LDA against r²SCAN+rVV10": {"on_each_member's_sign": {"agree": 2, "disagree": 0}, "on_each_pair's_order": {"agree": 0, "disagree": 0, "too_close_to_tell": 1}, "mean_difference": -0.42, "mean_absolute_difference_as_percent_of_the_mean_size": 12.5, "mean_absolute_difference_in_changes_between_members_as_percent_of_their_mean_size": null}, "HSE06 against r²SCAN+rVV10": {"on_each_member's_sign": {"agree": 2, "disagree": 0}, "on_each_pair's_order": {"agree": 0, "disagree": 0, "too_close_to_tell": 1}, "mean_difference": 1.15, "mean_absolute_difference_as_percent_of_the_mean_size": 34.0, "mean_absolute_difference_in_changes_between_members_as_percent_of_their_mean_size": null}, "dielectric-dependent hybrid against r²SCAN+rVV10": {"on_each_member's_sign": {"agree": 2, "disagree": 0}, "on_each_pair's_order": {"agree": 0, "disagree": 0, "too_close_to_tell": 1}, "mean_difference": 1.47, "mean_absolute_difference_as_percent_of_the_mean_size": 43.8, "mean_absolute_difference_in_changes_between_members_as_percent_of_their_mean_size": null}}}]}